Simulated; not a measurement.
{"formula": "CaSnF6", "space_group": "R-3", "property": "lattice thermal conductivity", "of": {"temperature_K": 300}, "method": {"name": "the phonons' Boltzmann equation with three-phonon, four-phonon and isotope scattering, and wave-like tunnelling between branches, on forces from r²SCAN", "program": "The DFT code, phono3py 4.13 and FourPhonon 1.3, with our own scripts for the force constants", "known_error": "In our test of r²SCAN near 300 K on 7 crystals with such strongly damped phonons, it was typically a factor of 1.4 from the measured value, and mostly too low."}, "notes": ["The crystal is taken as perfectly ordered, and any mixing of its elements on one kind of site, as in a solid solution, would usually lower the conductivity, and greatly if their masses differ widely.", "The conductivity is a mean over directions, for the perfect lattice as it is at 0 K, whether or not that survives to this temperature.", "The force constants were fitted to the forces in 170 randomly displaced supercells, with Born charges found by perturbation theory with r²SCAN.", "The strongest bonds set the cubic forces' share, which says little of a loosely held atom.", "The carriers' medians are weighted by the heat that each mode carries, and that of the free path needn't be the product of the other two. These medians follow whichever modes still carry the heat, so more scattering can raise them.", "Branches are counted from the lowest at each wavevector.", "The phonons' mesh has 1,089 wavevectors, and a listed mode's share of the heat is that of all its equivalent wavevectors together. The modes nearest Γ also stand for the longer waves that the mesh misses, so their shares, and those of the lowest frequencies, depend on the mesh. The four-phonon rates are sampled at random, so the lifetime and share of a mode that is scattered mostly that way can be far off.", "Tunnelling between branches is in the conductivity, and is left out of the shares of the heat and of the medians.", "The grains' walls are taken to scatter every phonon. The values by axis within one grain have the bulk crystal's tunnelling.", "Wavevectors q are in the reciprocal axes of the conventional cell.", "The values leave out spin–orbit coupling.", "The remaining notes are on the crystal's structure and ground state.", "The gap of a halide in r²SCAN is typically 25 to 35% too narrow, by our tests."], "caution": "Some of these results are doubtful; see the notes after them.", "values": {"conductivity_W_per_m_K": 1.3, "conductivity_by_axis_W_per_m_K": {"a": 1.2, "b": 1.2, "c": 1.5}, "isotopically_pure_conductivity_W_per_m_K": 1.3, "conductivity_in_100_nm_grains_W_per_m_K": 1.2, "conductivity_by_axis_within_one_100_nm_grain_W_per_m_K": {"a": 1.2, "b": 1.2, "c": 1.4}, "frequency_below_which_heat_is_carried_in_100_nm_grains_cm-1": {"50%": 51, "90%": 282}, "percent_of_heat_by_the_lowest_three_branches_in_100_nm_grains": 61, "lattice_thermal_diffusivity_mm2_per_s": 0.65, "isochoric_heat_capacity_MJ_per_m3_K": 2.04, "heat_carriers": {"median_free_path_nm": 2.9, "median_speed_km_per_s": 2.1, "median_lifetime_ps": 1.4, "percent_of_heat_capacity_that_carries_half_the_heat": 3.9}, "frequency_below_which_heat_is_carried_cm-1": {"50%": 49, "90%": 279}, "percent_of_heat_by_frequency_cm-1": {"0 to 50": 51, "50 to 100": 16, "100 to 150": 4, "150 to 200": 7, "200 to 250": 8, "250 to 300": 7, "300 to 350": 4, "over 350": 3}, "percent_of_heat_by_branch": {"1": 32, "2": 24, "3": 7, "4": 1, "5": 2, "6": 2, "7 to 24": 30}, "modes_that_carry_the_most_heat": [{"branch": 2, "at": "q = (1/11, 0, 0)", "equivalent_wavevectors": 6, "frequency_cm-1": 14, "speed_km_per_s": 2.9, "lifetime_ps": 15, "percent_of_heat": 3.8}, {"branch": 1, "at": "q = (1/11, 0, 0)", "equivalent_wavevectors": 6, "frequency_cm-1": 10, "speed_km_per_s": 2.3, "lifetime_ps": 22, "percent_of_heat": 3.5}, {"branch": 2, "at": "q = (0, 1/11, 1/3)", "equivalent_wavevectors": 6, "frequency_cm-1": 18, "speed_km_per_s": 2.7, "lifetime_ps": 9.0, "percent_of_heat": 2.0}, {"branch": 1, "at": "q = (0, 1/11, 1/3)", "equivalent_wavevectors": 6, "frequency_cm-1": 15, "speed_km_per_s": 2.1, "lifetime_ps": 13, "percent_of_heat": 1.8}, {"branch": 2, "at": "q = (2/11, −1/11, 1/3)", "equivalent_wavevectors": 6, "frequency_cm-1": 28, "speed_km_per_s": 3.1, "lifetime_ps": 4.7, "percent_of_heat": 1.1}, {"branch": 1, "at": "q = (1/11, 1/11, 0)", "equivalent_wavevectors": 6, "frequency_cm-1": 15, "speed_km_per_s": 1.5, "lifetime_ps": 19, "percent_of_heat": 1.1}, {"branch": 1, "at": "q = (1/11, 0, 1/3)", "equivalent_wavevectors": 6, "frequency_cm-1": 13, "speed_km_per_s": 1.4, "lifetime_ps": 15, "percent_of_heat": 1.0}, {"branch": 1, "at": "q = (1/11, 1/11, 1/3)", "equivalent_wavevectors": 6, "frequency_cm-1": 19, "speed_km_per_s": 2.1, "lifetime_ps": 9.3, "percent_of_heat": 1.0}], "heat_capacity_weighted_anharmonic_linewidth_percent_of_frequency": 7.5, "that_linewidth_without_four_phonon_scattering_percent": 4.1, "cubic_forces_at_classical_thermal_displacements_percent_of_harmonic": 19, "four_phonon_percent_of_heat_carrying_phonons_scattering": 39, "tunnelling_percent_of_conductivity": 31}, "structure": {"cell": {"a": 5.678, "c": 14.707}, "sites": [["Ca", "3a", 0, 0, 0], ["Sn", "3b", 0, 0, 0.5], ["F", "18f", 0.0237, 0.4214, 0.2442]], "relaxed_in": "r²SCAN", "starting_structure": "a calculated one from the Materials Project"}, "ground_state": {"method": "r²SCAN", "program": "dft", "energy_above_hull_meV_per_atom": 0, "magnetic_order": "none"}, "notes_on_the_results": {"notes": ["The conductivity would be 68% higher without four-phonon scattering, and 1% lower in the relaxation-time approximation.", "Our own correction for the longest sound waves, which phono3py's mesh samples poorly, gives 5% of the conductivity.", "Tunnelling isn't calculated again for the mean values without four-phonon scattering, with one isotope of each element and in grains, but is held at 0.41 W/(m K).", "By the fitted force constants, the lowest optical mode at Γ is 69 cm⁻¹, with 100% of its kinetic energy on F; and the lowest mode of the waves that double the cell, at q = (0, 1/2, 1), is 36 cm⁻¹, moving the atoms mostly perpendicular to c, with 48% of its kinetic energy on Sn, 38% on F and 14% on Ca. Under 40 cm⁻¹ the fit can be off by tens of cm⁻¹, and can hide a weak instability.", "At 300 K its phonons are strongly damped. Heat then also shifts their frequencies, which is left out, and can change the value by a third or more.", "A separate calculation of its harmonic spectrum, by frozen waves, found no imaginary mode at its own wavevectors."]}, "run_times": {"this_property": ["Drawing of randomly displaced supercells: 1 s on 4 vCPUs (Intel Xeon).", "r²SCAN single point, 172 runs: from 8 s (24 atoms, 9 k-points) to 39 s (40 atoms, 9 k-points) on 4 vCPUs (AMD EPYC), summing to 55 min.", "r²SCAN single point, 2 runs (40 atoms, 12 k-points): 12 s each on 16 vCPUs (AMD EPYC).", "r²SCAN DFPT permittivity and Born charges with their ground state (8 atoms, 4×4×4 k-mesh, further k-points of its own for the field's response): 18 s on 4 vCPUs (AMD EPYC).", "phono3py and FourPhonon, phonon Boltzmann transport with three-phonon scattering and randomly sampled four-phonon processes, after a fit of force constants to given forces (8 atoms, 1,089 three-phonon q-points): 2.5 min on 16 vCPUs (AMD EPYC).", "Together these used 4.5 vCPU-hours."]}}